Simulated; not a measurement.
{"formula": "RbSO2Br", "space_group": "Pmmn", "property": "refractive index and optical absorption", "method": {"name": "r²SCAN+rVV10 by independent particles, moved to HSE06's gap, without excitons, local fields, phonons or spin–orbit coupling", "program": "dft", "known_error": "In our tests on 54 crystals with direct gaps over 1.2 eV, it missed the refractive index measured below the gap by 3% on average, while Abbe numbers were about a quarter too high, and absorption near the edge was often only half the measured."}, "notes": ["Local fields, which are strong in a molecule or a molecular ion, would lower the index most along its bonds, and can halve the birefringence.", "The onsets share the error of HSE06's gap. In our tests on 150 semiconductors to which it gave 1 to 4 eV, HSE06 missed the measured gap by 0.3 eV on average, and was up to about 1 eV too narrow in ionic ones.", "Coordinates of k are in the reciprocal axes of the conventional cell.", "The remaining notes are on the crystal's structure and ground state.", "The gap in r²SCAN+rVV10 is typically 20 to 30% too narrow, by our tests."], "structure": {"origin_choice": 2, "cell": {"a": 5.269, "b": 6.005, "c": 7.414}, "sites": [["Rb", "2a", 0.25, 0.25, 0.215], ["S", "2a", 0.25, 0.25, 0.7314], ["Br", "2b", 0.25, 0.75, 0.4181], ["O", "4e", 0.25, 0.0475, 0.8418]], "relaxed_in": "r²SCAN+rVV10", "starting_structure": "a calculated one, made by putting other elements into a structure from the Materials Project or the Crystallography Open Database and relaxing it with the learned potential PET-OMat"}, "values": {"refractive_index_at_long_wavelengths": 1.96, "electronic_permittivity": 3.83, "refractive_index_at_589_nm": 2.24, "refractive_index_at_589_nm_by_polarisation": {"along a": 2.98, "along b": 1.77, "along c": 1.75}, "birefringence_at_long_wavelengths": 0.66, "birefringence_at_589_nm": 1.225, "abbe_number": null, "onset_of_direct_absorption_at_1_per_μm_eV": 2.71, "onset_above_band_gap_eV": 0.01, "onset_of_direct_absorption_at_10_per_μm_eV": 2.71, "direct_absorption_at_589_nm_per_μm": 0, "efficiency_of_an_ideal_solar_cell_0.5_μm_thick_by_direct_absorption_percent": 8.6}, "ground_state": {"method": "r²SCAN+rVV10", "program": "dft", "energy_above_hull_meV_per_atom": 33, "magnetic_order": "none"}, "notes_on_the_results": {"notes": ["Every transition is moved up by 0.72 eV, which makes the least direct gap 2.71 eV, as in HSE06. That is also its band gap.", "The transition across r²SCAN+rVV10's least direct gap, at a point near k = (0.47, 0.03, 0.03), is allowed: its Kane energy 2|p|²/m is 2.61 eV, as a mean over polarisations (7.8 along a, 0.00 along b and 0.01 along c). That is summed over the 2 transitions within about 0.03 eV of the lowest. Another strong transition lies only 0.12 eV higher, and isn't counted.", "Some polarisation reaches 1 per μm at 2.71 eV, and at 2.79 eV all of them do, a spread of 0.08 eV. By axis, it is first reached at 2.71 eV along a, 2.79 eV along b and 2.76 eV along c.", "Up to 10 eV, the mean ε₂, smoothed by 0.1 eV, has 7 peaks, of which the lowest in energy and the most prominent are 9.6 at 2.8 eV, 2.1 at 6.1 eV, 2.9 at 8.0 eV and 3.1 at 9.4 eV.", "The mean index rises by 0.6070 from 656 to 486 nm, for an Abbe number of 2.0, which doesn't count, since the crystal absorbs at or near those wavelengths.", "Sunlight (AM1.5G) offers 3.9 mA/cm² above the band gap of 2.71 eV, of which a film 500 nm thick on a mirror, with no reflection at its front, absorbs 3.9. With only the radiative loss of a perfect absorber with that gap, a film's efficiency would be 8.6%.", "The remaining notes are on the crystal's structure and ground state.", "The crystal's relaxation began in space group P2_1/m with 10 atoms in the primitive cell, and ended within 0.03 Å of the higher symmetry of space group Pmmn."]}, "run_times": {"this_property": ["HSE06 single point with band energies (10 atoms, 36 k-points, bands at 5 k-points): 11 s on 16 vCPUs (AMD EPYC).", "r²SCAN+rVV10 single point with independent-particle optics (10 atoms, 72 k-points, 36-point k-mesh for the optics, 78 bands, k·p interpolation between the k-points): 32 s on 4 vCPUs (AMD EPYC).", "r²SCAN+rVV10 single point with independent-particle optics (10 atoms, 72 k-points, 1 k-point for the optics, 18 empty bands): 18 s on 4 vCPUs (AMD EPYC).", "Together these used 6.3 vCPU-minutes."]}}